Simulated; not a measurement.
{"formula": "Ni3Cu13", "space_group": "Amm2", "property": "electric field gradients and quadrupole couplings", "method": {"name": "r²SCAN", "program": "dft", "known_error": "In our tests on 74 crystals, 83 quadrupole couplings of various elements lay typically 10% from the measured ones, and within 25% four times in five, though small ones can be far off."}, "caution": "Some of these results are doubtful; see the notes after them.", "values": {"sites": null}, "structure": {"cell": {"a": 4.998, "b": 8.261, "c": 8.697}, "sites": [["Ni", "2a", 0, 0, 0], ["Ni", "4c", 0.2489, 0, 0.2452], ["Cu", "2a", 0, 0, 0.4944], ["Cu", "2b", 0.5, 0, 0.4938], ["Cu", "2b", 0.5, 0, 0.9984], ["Cu", "4c", 0.249, 0, 0.7473], ["Cu", "4d", 0, 0.2473, 0.162], ["Cu", "4e", 0.5, 0.2484, 0.1632], ["Cu", "8f", 0.2486, 0.2497, 0.9118]], "relaxed_in": "r²SCAN", "starting_structure": "a calculated one from the Alexandria database"}, "ground_state": {"method": "r²SCAN", "program": "dft", "energy_above_hull_meV_per_atom": 27, "magnetic_order": "none"}, "notes_on_the_results": {"notes": ["The gradients are for atoms at rest. Vzz is the tensor's principal value of largest size, in 10²¹ V/m², and η its asymmetry. C_Q is the size of eQVzz/h, for ⁶³Cu, which has spin 3/2 and Q = −220 mb (Stone, IAEA, INDC(NDS)-0833, 2021). A site's number counts its element's sites in the structure's order. None is given as a value, since a gradient at Cu didn't settle.", "The gradient at Cu1 didn't settle, since its Vzz of about −0.34 changes by 0.09 on a coarser mesh of k-points.", "At Cu2, Vzz = −0.59 along c and η = 0.25, so ⁶³Cu has C_Q = 3.15 MHz and its NQR line at 1.59 MHz. A coarser mesh of k-points changes it by 16%.", "At Cu3, Vzz = −0.61 along a (towards a neighbouring Ni) and η = 0.05, so ⁶³Cu has C_Q = 3.24 MHz and its NQR line at 1.62 MHz. A coarser mesh of k-points changes it by 15%.", "At Cu4, Vzz = −0.65 along its bonds to Cu and Ni and η = 0.33, so ⁶³Cu has C_Q = 3.44 MHz and its NQR line at 1.75 MHz. A coarser mesh of k-points changes it by 12%.", "At Cu5, Vzz = −0.66 along b and η = 0.14, so ⁶³Cu has C_Q = 3.51 MHz and its NQR line at 1.76 MHz. A coarser mesh of k-points changes it by 9%.", "At Cu6, Vzz = −0.72 at 51° to its shortest bond (to Cu) and η = 0.27, so ⁶³Cu has C_Q = 3.82 MHz and its NQR line at 1.93 MHz. A coarser mesh of k-points changes it by 8%.", "At Cu7, Vzz = −1.03 at 73° to its shortest bond (to Cu) and η = 0.17, so ⁶³Cu has C_Q = 5.49 MHz and its NQR line at 2.76 MHz. A coarser mesh of k-points changes it by 7%.", "By Löwdin's projections, Cu5's d orbitals hold 9.79 electrons, and dxy + dx²−y² − (dxz + dyz)/2 − dz² is 0.00, with z along the axis of Vzz; Cu6's d orbitals hold 9.80 electrons, and dxy + dx²−y² − (dxz + dyz)/2 − dz² is 0.00, with z along the axis of Vzz; Cu7's d orbitals hold 9.80 electrons, and dxy + dx²−y² − (dxz + dyz)/2 − dz² is +0.01, with z along the axis of Vzz. These counts move charge from anions to cations, so they compare only between sites with like neighbours, and to about 0.03 electron. A positive imbalance makes Vzz more positive, but uneven p orbitals, which aren't counted, often outweigh it.", "Vzz at other sites: Ni1 −0.97, Ni2 −0.93.", "At another element's site that isn't called unsure, a coarser mesh of k-points may change the gradient by up to a quarter, or by 0.04 × 10²¹ V/m² where it is small."]}, "run_times": {"this_property": ["r²SCAN single point with electric field gradients, 2 runs (16 atoms): 57 s (1,024 k-points) and 59 s (500 k-points) on 16 vCPUs.", "r²SCAN single point (16 atoms, 500 k-points): 48 s on 16 vCPUs (AMD EPYC).", "Together these used 44 vCPU-minutes."]}}